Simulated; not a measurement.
{"fragment": "Ru(cyclo[C(CH(CH3)2)CHCHC(CH2)CHCH])", "formula": "RuC10H13", "face": "Ru(0001)", "about": "Part of a network of reactions for the thermal atomic layer deposition of Ru on itself. The slab was cut from the crystal at rev-vdW-DF2's lattice (a = 2.711, c = 4.276 Å), and is 6.4 Å thick, with its lowest 50% of atoms held. In rev-vdW-DF2's tests of this slab with Cl, CO and an adatom, a finer k-mesh than the energies' moved an energy of adsorption by up to 0.01 eV (0.5%), a wider cell (where the site was the same) by 0.01 eV (0.6%), and more held layers by 0.07 eV (3.3%), where the percentages are of those energies' mean size.", "method": "Plane-wave PAW DFT. rev-vdW-DF2 made the structures and vibrations, from starts that learned potentials proposed, and r²SCAN+rVV10, optB88-vdW and RPBE are single points on those structures. optB88-vdW is close kin to rev-vdW-DF2, so their agreement shows little, and RPBE has no dispersion, so it binds large fragments too weakly. A star marks what is adsorbed. Each fragment is alone in its cell on a clean face, where a film that grows is crowded and rough. Energies are electronic, with no zero-point energy unless they say so. The slab is Ru100, with its lowest 50 atoms held, in a cell of 1.59 nm² by 25 Å, with a dipole correction. Its k-mesh is 2×2 shifted for structures and 3×3 shifted for energies, which are extrapolated from a Gaussian smearing of 0.2 eV. Each energy had a search for lower electronic states. rev-vdW-DF2's also tested for a magnet, and the other methods have spin only where it found one. Free molecules and solids were relaxed in rev-vdW-DF2 too, in cells and meshes of their own, and each method has one cutoff for them and the slab. Atoms count as bonded within 1.22 times the sum of their covalent radii plus 0.1 Å, and hollows of different stacking aren't told apart. Wavenumbers are with the slab held still, so by the reduced mass the stretch of a bond to one of its atoms is too low, by up to about half where that atom is much the lighter.", "search": "The learned potential PET-MAD relaxed 112 starts, which were made by docking it at random sites. It then tried 96 changes to the lowest. Another learned potential relaxed 144 more starts. DFT relaxed 4 of the proposed structures.", "known_errors": ["Against 9 binding energies of H, O and small molecules on Ru, Rh and Ir, derived from measurements, the mean absolute error was 0.33 eV (29% of the mean size) in rev-vdW-DF2, 0.49 (43%) in r²SCAN+rVV10, 0.33 (29%) in optB88-vdW and 0.29 (25%) in RPBE. In rev-vdW-DF2, all of them were too strong. RPBE's error is mostly that of NH₃ and two alkanes, which it binds too weakly or not at all. In rev-vdW-DF2, 7 differences between them of over 0.2 eV (0.61 on average) were 25% off, and 100% had the right sign. So rev-vdW-DF2 missed our pass mark (0.2 eV and 25%, with differences under 50% off and 85% right in sign). Trends between faces are barely tested. No measured case had a halogen, a precursor or a large ligand, or was on Mo or a compound.", "In all 26 whole reactions that were checked against tabulated enthalpies (of metal halides, carbonyls and RuO₄), all four methods put the way from the gaseous precursor to the film too far uphill, by a mean 1.6 to 1.9 eV a molecule (47% to 57% of the mean size). Their spread doesn't show this error, and how it's shared among the steps is unknown.", "A random 75 early fragments were searched again, about three times as hard and from another seed. In rev-vdW-DF2 that found a state over 0.1 eV lower (3% of a mean formation energy) in 6 of them, by at most 0.8 eV. The larger ones among them had had about 50 to 65 starts on PET-MAD, where later ones have 112."], "first_starts_that_became_something_else_on_PET-MAD": {"Ru([CH3][CH]([CH3])[C]12[CH][CH][C]([CH][CH]1)[CH2]2)*": 6, "Ru([CH3][CH]([CH3])[C]1[CH][CH][C]2[CH][CH]1[CH2]2)*": 3, "Ru(cyclo[C(CH(CH3)2)CHCHCCH2CHCH])*": 1}, "formation_energy_eV": {"reaction": "Ru(solid) + 10 CH4(g) → Ru(cyclo[C(CH(CH3)2)CHCHC(CH2)CHCH])* + 13.5 H2(g)", "rev-vdW-DF2": 7.63, "r²SCAN+rVV10": 8.47, "optB88-vdW": 7.71, "RPBE": 11.45, "range": "3.82 eV, 43% of their mean size (0.84 eV without RPBE)", "signs": "agree"}, "in_rev-vdW-DF2": {"bonded": "Ru to 3 Ru; C to 1 Ru (×5)", "bonds_to_the_slab_Å": {"Ru1–Ru(s)": [2.36, 2.37, 2.53], "C6–Ru(s)": [2.16], "C8–Ru(s)": [2.42], "C10–Ru(s)": [2.15], "C21–Ru(s)": [2.45], "C23–Ru(s)": [2.17]}, "own_bonds_Å": {"Ru1–C2": 2.1, "C2–C5": 1.48, "C5–C6": 1.45, "C6–C8": 1.45, "C8–C10": 1.46, "C10–C11": 1.53, "C11–C13": 1.54, "C11–C17": 1.52, "C10–C21": 1.46, "C5–C23": 1.45, "C21–C23": 1.44}, "bader_charge_e": -0.47, "bader_charges_e": {"Ru1": 0.09, "C2": -0.2, "C5": -0.06, "C6": -0.11, "C8": -0.14, "C10": -0.09, "C11": 0.08, "C13": 0.02, "C17": 0.02, "C21": -0.13, "C23": -0.11}, "work_function_eV": {"clean": 5.29, "with_it": 4.24}, "d_band_centre_of_the_bonded_atoms_when_clean_eV": -1.46, "largest_move_of_a_slab_atom_Å": 0.16, "wavenumbers_cm-1": "40 62 82 90 106 130 140 189 198 203 231 248 266 309 326 335 362 416 451 479 506 552 560 608 651 702 745 772 779 826 847 872 889 933 948 958 963 999 1044 1073 1099 1110 1139 1152 1212 1261 1278 1295 1309 1331 1356 1360 1360 1369 1376 1405 1427 1443 1446 2711 2846 2861 2922 2928 2933 2964 2970 3000 3012 3015 3037 3039", "poses_and_their_eV_above_it_on_the_structures_mesh": [["Ru to 3 Ru; C to 1 Ru (×5)", 0.0], ["Ru to 3 Ru; C to 1 Ru (×4); C to 2 Ru", 0.17], ["Ru to 4 Ru; C to 1 Ru (×4); C to 2 Ru", 0.32]], "structure_Å": "Ru1 0.00 0.00 1.80; C2 -1.62 -0.92 2.78; H3 -0.98 -1.60 3.38; H4 -1.90 -0.02 3.37; C5 -2.81 -1.61 2.26; C6 -4.08 -0.91 2.17; H7 -4.13 0.11 2.58; C8 -5.32 -1.65 2.04; H9 -6.23 -1.10 2.33; C10 -5.38 -3.10 2.17; C11 -6.46 -3.63 3.12; H12 -7.40 -3.13 2.84; C13 -6.10 -3.21 4.56; H14 -5.16 -3.70 4.89; H15 -6.89 -3.50 5.26; H16 -5.95 -2.12 4.64; C17 -6.70 -5.13 3.08; H18 -5.79 -5.73 3.26; H19 -7.45 -5.43 3.83; H20 -7.14 -5.46 2.11; C21 -4.09 -3.77 2.09; H22 -4.05 -4.83 2.37; C23 -2.83 -3.06 2.18; H24 -1.97 -3.60 2.58; Ru(s) -1.60 -0.93 0.07; Ru(s) 1.29 -0.97 0.07; Ru(s) -0.19 1.59 0.06; Ru(s) -4.25 -0.85 0.02; Ru(s) -5.62 -3.25 0.04; Ru(s) -2.86 -3.27 0.03"}, "notes_on_the_results": {"doubts": ["It has a ring that lies on the slab, and holds its Ru by only one carbon, so it's well on the way to splitting."]}, "run_times": ["a search for a fragment's poses with the learned potential PET-MAD (124 atoms): 1,929 s on 16 vCPUs (AMD EPYC).", "relaxations with a learned potential, and not DFT (124 atoms): 44 s on one shared H100.", "rev-vdW-DF2 relaxation of a slab, 5 runs (100 to 124 atoms): 82 to 813 s each on 16 vCPUs (AMD EPYC).", "rev-vdW-DF2 single point on a slab, with a search for lower electronic states, 3 runs (100 to 124 atoms): 47 to 1,189 s each on 16 vCPUs (AMD EPYC).", "r²SCAN+rVV10 single point on a slab, with a search for lower electronic states, 2 runs (100 to 124 atoms): 266 to 571 s each on 16 vCPUs (AMD EPYC).", "optB88-vdW single point on a slab, with a search for lower electronic states, 2 runs (100 to 124 atoms): 78 to 177 s each on 16 vCPUs (AMD EPYC).", "RPBE single point on a slab, with a search for lower electronic states, 2 runs (100 to 124 atoms): 54 to 134 s each on 16 vCPUs (AMD EPYC).", "rev-vdW-DF2 force constants of an adsorbate by finite differences in the DFT code, 4 runs (124 atoms): 1,638 to 2,178 s each on 16 vCPUs (AMD EPYC)."]}